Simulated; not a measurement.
{"formula": "SbClF3", "space_group": "Pm", "property": "refractive index and optical absorption", "method": {"name": "r²SCAN+rVV10 by independent particles, moved to HSE06's gap, without excitons, local fields, phonons or spin–orbit coupling", "program": "dft", "known_error": "In our tests on 54 crystals with direct gaps over 1.2 eV, it missed the refractive index measured below the gap by 3% on average, while Abbe numbers were about a quarter too high, and absorption near the edge was often only half the measured."}, "notes": ["Local fields would lower the index and the absorption most for light polarised perpendicular to its chains. If p, d or f levels of Sb form a band edge, spin–orbit coupling mixes them, which can brighten a weak or forbidden transition, though not one that parity forbids, and can shrink the spread between polarisations.", "The onsets rest on HSE06's gap, which is too narrow in such halides, and leave out excitons, which lower a real edge and so take back part of that error. In our tests on five, that gap lay from 1.5 eV under the measured edge of absorption to 0.3 above it.", "Coordinates of k are in the reciprocal axes of the conventional cell.", "The remaining notes are on the crystal's structure and ground state.", "The gap of a halide in r²SCAN+rVV10 is typically 25 to 35% too narrow, by our tests."], "caution": "The crystal's structure or ground state is in some doubt; see the notes after the results.", "values": {"refractive_index_at_long_wavelengths": 1.69, "electronic_permittivity": 2.84, "refractive_index_at_589_nm": 1.72, "refractive_index_at_589_nm_by_polarisation": {"at 19° from a": 1.65, "along b": 1.66, "at 27° from c": 1.84}, "birefringence_at_long_wavelengths": 0.17, "birefringence_at_589_nm": 0.191, "abbe_number": 30, "onset_of_direct_absorption_at_1_per_μm_eV": 4.3, "onset_above_band_gap_eV": 0.28, "onset_of_direct_absorption_at_10_per_μm_eV": 4.94, "direct_absorption_at_589_nm_per_μm": 0, "efficiency_of_an_ideal_solar_cell_0.5_μm_thick_by_direct_absorption_percent": 0.0}, "structure": {"cell": {"a": 4.858, "b": 6.848, "c": 5.658, "beta": 98.77}, "sites": [["Sb", "1a", 0, 0, 0], ["Sb", "1b", 0.5151, 0.5, 0.0905], ["Cl", "1a", 0.2693, 0, 0.3668], ["Cl", "1b", 0.6822, 0.5, 0.5004], ["F", "1a", 0.7671, 0, 0.7061], ["F", "1b", 0.1438, 0.5, 0.172], ["F", "2c", 0.2167, 0.2014, 0.8821], ["F", "2c", 0.7522, 0.1938, 0.1048]], "relaxed_in": "r²SCAN+rVV10", "starting_structure": "a calculated one from the Alexandria database"}, "ground_state": {"method": "r²SCAN+rVV10", "program": "dft", "energy_above_hull_meV_per_atom": 49, "magnetic_order": "none"}, "notes_on_the_results": {"notes": ["Every transition is moved up by 0.79 eV, which makes the least direct gap 4.28 eV, as in HSE06. The band gap in HSE06 is 4.01 eV, and without phonons nothing is absorbed between the two.", "The transition across r²SCAN+rVV10's least direct gap, at a point near k = (0.14, 0.5, −0.38), is weak: its Kane energy 2|p|²/m is 0.41 eV, as a mean over polarisations. The first transition at that point whose mean Kane energy is 1 eV or more lies 1.89 eV higher.", "Some polarisation reaches 1 per μm at 4.28 eV, and at 4.76 eV all of them do, a spread of 0.48 eV. The first polarisation lies along b and the last at 28° from c, 90° apart.", "Up to 11 eV, the mean ε₂, smoothed by 0.1 eV, has peaks of 1.1 at 5.1 eV, 3.3 at 6.9 eV, 1.8 at 8.0 eV and 3.2 at 10.3 eV.", "The remaining notes are on the crystal's structure and ground state.", "Started from a learned potential's guess instead, DFT relaxes the crystal into another form, with space group Pm and 19.25 Å³ per atom, which is 17 meV per atom lower, and which the energy above the hull doesn't count."]}, "run_times": {"this_property": ["HSE06 single point with band energies (10 atoms, 36 k-points, bands at 6 k-points): 21 s on 16 vCPUs (Intel Xeon).", "r²SCAN+rVV10 single point with independent-particle optics (10 atoms, 90 k-points, 80 bands, k·p interpolation between the k-points): 86 s on 4 vCPUs (Intel Xeon).", "r²SCAN+rVV10 single point with independent-particle optics (10 atoms, 90 k-points, 1 k-point for the optics, 19 empty bands): 60 s on 4 vCPUs (Intel Xeon).", "Together these used 15 vCPU-minutes."]}}